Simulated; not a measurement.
{"formula": "Ni0.75Sn0.25O", "space_group": "P1", "property": "random alloy", "of": {"alloy": "Ni1-xSnxO", "x": 0.25}, "method": {"name": "r²SCAN+U (U = 2.4 eV on Ni) on a special quasirandom cell of 64 atoms, at 0 K and without the entropy of mixing; the gap is HSE06's without spin–orbit coupling, from that cell's highest filled level to its lowest empty one", "program": "The DFT code, and icet 4.0 for the arrangement", "known_error": "In our tests on 44 magnetic insulators of 3d metals, HSE06 missed the measured gap, mostly an edge of absorption, by 0.7 eV on average, and was usually too wide."}, "notes": ["The gap is that of one small arrangement, whose outermost levels may lie on a few atoms, so it can differ in a larger cell.", "The cell's spins were started in the antiferromagnetic order that was found for NiO. No other start was tried, so a lower state may exist, and a real alloy's spins may be disordered. The mixing energy is taken from each end member's own lowest state, which for SnO has no moments.", "r²SCAN+U can choose the wrong magnetic order for an end member, or give one to a crystal that really has none.", "The formation energy is relative to Ni's fitted energy, grey Sn and O₂'s fitted energy."], "caution": "Some of these results are doubtful; see the notes after them.", "structure": {"cell": {"a": 3.228, "b": 3.228, "c": 3.228, "alpha": 60, "beta": 60, "gamma": 60}, "sites": [[{"Ni": 0.75, "Sn": 0.25}, "1a", 0, 0, 0], ["O", "1a", 0, 0.1667, 0.3333]], "relaxed_in": "r²SCAN+U", "starting_structure": "one between the relaxed NiO and SnO, both begun in the structure of NiO, which is a measured one from the Crystallography Open Database"}, "values": {"band_gap_eV": 1.31, "mixing_energy_meV_per_atom": 20.1, "interaction_parameter_eV_per_shared_site": 0.215, "formation_energy_eV_per_atom": -1.109, "net_spin_moment_μB_per_atom": null, "mean_sizes_of_spin_moments_in_atomic_spheres_μB": {"Ni": 1.58}, "density_g_per_cm3": 6.67, "volume_Å3_per_atom": 11.16, "volume_above_vegards_law_percent": 11.2, "mean_lengths_of_the_given_structures_bonds_Å": {"Ni–O": 2.2, "Sn–O": 2.72}}, "ground_state": {"method": "r²SCAN+U", "program": "dft", "energy_above_hull_meV_per_atom": 246}, "notes_on_the_results": {"notes": ["The cell didn't keep the structure that is given, since its atoms moved up to 2.6 Å from their sites and it was strained by 18%, so its values are those of a distorted form.", "By a learned potential, SnO would distort in this structure and gain 403 meV per atom. Its energy and volume leave that out, while the alloy's cell was free to distort, so the mixing energy may be too low, and the departure from Vegard's law may be the distortion's.", "Among measured and predicted phases the hull is of NiO (Fm-3m), SnO2 (P4_2/mnm) and Ni, and lies 226 meV per atom below the end members in this structure, from which the mixing energy is taken.", "The cell's net moment of 0.09 μB per atom doesn't count as a value, since it depends on how this one arrangement shares the atoms between the two directions of spin.", "The distances are means over each shared site's nearest atom in the structure that is given, and leave out any bond that the cell has formed since.", "The structure is the supercell's average, in NiO's symmetry, and the atoms lie up to 2.62 Å from its sites. A learned potential took the relaxation's first steps, and DFT finished it.", "The lowest calculated mixture of competing phases rests on the fitted energy of Ni, with which that metal's compounds are usually off by 0.1 eV for each of its atoms, and seldom by over 0.3. Alloys and other metal-rich compounds of Ni are left out in r²SCAN+U, and one of them might lower the mixture."]}, "run_times": {"this_property": ["r²SCAN+U single point, 10 runs: from 2 s (2 atoms, 8×8×8 k-mesh, light settings) to 7 s (4 atoms, 1,323 k-points, spin-polarised) on 4 vCPUs (Intel Xeon), summing to 35 s.", "r²SCAN+U relaxation, 2 runs (spin-polarised, 5 steps): 7 s (4 atoms, 256 k-points) and 10 s (2 atoms, 8×8×8 k-mesh) on 4 vCPUs (Intel Xeon).", "r²SCAN+U single point with band energies, 2 runs (4 atoms, 1,323 k-points, spin-polarised): 10 s (bands at 35 k-points) and 11 s (bands at 156 k-points) on 4 vCPUs (Intel Xeon).", "The learned potential PET-MAD, first guess at the structure, which DFT may not use (2 atoms): 14 s on 4 vCPUs (AMD EPYC).", "r²SCAN single point, 2 runs (2 atoms, 7×7×7 k-mesh, spin-polarised): 5 to 6 s each on 4 vCPUs (Intel Xeon).", "r²SCAN relaxation, 4 runs (2 atoms): from 5 s (8×8×8 k-mesh, 5 steps) to 6 s (11×11×11 k-mesh, 4 steps) on 4 vCPUs (Intel Xeon), summing to 22 s.", "r²SCAN single point with band energies, 6 runs (2 atoms, 11×11×11 k-mesh): from 4 s (bands at 23 k-points) to 9 s (bands at 628 k-points) on 4 vCPUs (Intel Xeon), summing to 34 s.", "The learned potential PET-OMat, relaxations of the shaken end members, with the choice of their supercell (64 atoms): 78 s on 4 vCPUs (AMD EPYC).", "icet and the learned potential PET-OMat, search for a special quasirandom structure, and its relaxation to start DFT from (64 atoms): 99 s on 4 vCPUs (AMD EPYC).", "r²SCAN+U relaxation, unconverged, 4 runs (64 atoms, 64 k-points, spin-polarised): from 16 min (6 steps) to 25 min (7 steps) on 16 vCPUs (Intel Xeon), summing to 81 min.", "r²SCAN+U relaxation (64 atoms, 64 k-points, spin-polarised, 6 steps): 6.4 min on 16 vCPUs (AMD EPYC).", "r²SCAN+U single point (64 atoms, 150 k-points, spin-polarised): 11 min on 16 vCPUs (Intel Xeon).", "r²SCAN+U single point with band energies, 3 runs (64 atoms, 150 k-points, spin-polarised): from 17 min (bands at 61 k-points) to 26 min (bands at 45 k-points) on 16 vCPUs (Intel Xeon), summing to 66 min.", "HSE06 single point with band energies (64 atoms, 8 k-points, bands at 3 k-points, spin-polarised): 4.6 min on 32 vCPUs (Intel Xeon).", "Together these used 47 vCPU-hours.", "Its runs, timed or not, include those on its pure end members."]}}